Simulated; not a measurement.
{"formula": "GaPSe2S2", "space_group": "P1", "property": "band gap", "method": {"name": "HSE06, without phonons or spin–orbit coupling, but for the values that name the coupling", "program": "dft", "known_error": "In our tests on 150 semiconductors to which it gave 1 to 4 eV, HSE06 missed the measured gap by 0.3 eV on average, and was up to about 1 eV too narrow in ionic ones."}, "notes": ["HSE06's band edges were sought on its k-mesh, at points where the ground state's bands lie at or near their edges, and where its own levels pointed to a narrower gap. So a place that symmetry doesn't fix is usually taken from those bands, and is only rough.", "Coordinates of k are in the reciprocal axes of the conventional cell."], "structure": {"cell": {"a": 5.628, "b": 5.631, "c": 5.941, "alpha": 117, "beta": 117.19, "gamma": 90.33}, "sites": [["Ga", "1a", 0, 0, 0], ["P", "1a", 0.2349, 0.7563, 0.4998], ["Se", "1a", 0.3641, 0.4119, 0.2489], ["Se", "1a", 0.5903, 0.123, 0.7521], ["S", "1a", 0.1395, 0.6455, 0.7394], ["S", "1a", 0.897, 0.8554, 0.2585]], "relaxed_in": "r²SCAN+rVV10", "starting_structure": "a calculated one from the Open Quantum Materials Database"}, "values": {"band_gap_eV": 2.7, "gap_type": "indirect", "valence_top_at": "zone-boundary point k = (0.5, −0.5, 0)", "conduction_bottom_at": "zone-boundary point k = (0, 0, 0.5)", "least_direct_gap_eV": 3.27, "least_direct_gap_at": "near k = (0, 0.23, 0.35)", "band_gap_with_spin_orbit_eV": 2.7}, "ground_state": {"method": "r²SCAN+rVV10", "program": "dft", "energy_above_hull_meV_per_atom": 2, "band_gap_eV": 2.05, "magnetic_order": "none"}, "notes_on_the_results": {"notes": ["Spin–orbit coupling doesn't change the gap in r²SCAN on this structure, and so is taken not to change HSE06's."]}, "run_times": {"this_property": ["HSE06 single point with band energies (6 atoms, 4×4×4 k-mesh, bands at 3 k-points): 22 s on 16 vCPUs (AMD EPYC).", "r²SCAN single point, 2 runs (6 atoms): 11 s (4×4×4 k-mesh) and 26 s (294 k-points) on 4 vCPUs (AMD EPYC).", "r²SCAN single point with band energies (6 atoms, 4×4×4 k-mesh, bands at 251 k-points): 10 s on 16 vCPUs (AMD EPYC).", "r²SCAN single point with band energies, 2 runs (6 atoms, 4×4×4 k-mesh): 11 s (bands at 30 k-points) and 15 s (bands at 73 k-points) on 4 vCPUs (AMD EPYC).", "r²SCAN+SOC single point with band energies (6 atoms, 4×4×4 k-mesh, with a search for the band edges over many further k-points): 33 s on 16 vCPUs (AMD EPYC).", "Together these used 22 vCPU-minutes.", "Of these, the runs added for a study of the band edges with spin–orbit coupling (methods run: r²SCAN, r²SCAN+SOC) used 16 vCPU-minutes.", "A calculation may also rest on runs that weren't added for it."]}}